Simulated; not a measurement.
{"material": "amorphous Sb₃₃Se₃₆Te₃₁", "nominal_atomic_percent": {"Sb": 33.0, "Se": 36.0, "Te": 31.0}, "how_its_cells_were_made": "A learned potential (a NEP) cooled 6 melts of about 100 atoms (starting temperature 1200 K) at 0.7 K/ps, under 0.3 GPa, and another, PET-MAD, annealed them. VASP, in r²SCAN+rVV10 without spin, then relaxed each glass's atoms and volume at 0 K. The melts were cooled under a load, which was chosen to bring six trial glasses near their measured densities. So fast a quench leaves more disorder than a real glass has, and the composition may really crystallise or unmix.", "cell": "Number 1 of 6. One cell's values scatter about the glass's.", "atoms_in_the_cell": {"Sb": 32, "Se": 35, "Te": 30}, "structure": {"method": "A learned potential's quench, last relaxed in r²SCAN+rVV10 by our DFT code.", "cubic_cell_side_angstrom": 14.693, "positions_angstrom": {"Sb": [[2.0, 8.88, 11.87], [9.63, 13.34, 11.19], [12.4, 0.82, 5.43], [10.42, 1.69, 2.01], [5.65, 11.3, 12.33], [2.78, 4.94, 3.2], [2.34, 10.53, 6.19], [6.54, 4.24, 12.88], [13.14, 4.25, 4.0], [14.43, 6.09, 10.85], [8.68, 10.54, 14.69], [14.2, 0.48, 13.12], [2.23, 1.97, 0.49], [9.92, 8.57, 5.69], [3.52, 2.05, 10.81], [6.83, 2.59, 8.63], [14.35, 1.88, 9.62], [1.96, 5.04, 7.74], [5.56, 7.49, 0.25], [0.9, 7.74, 1.46], [3.45, 12.73, 9.48], [10.65, 3.34, 9.38], [12.13, 3.8, 13.23], [7.72, 3.38, 4.73], [11.42, 8.79, 9.93], [7.26, 6.85, 6.92], [10.79, 12.18, 7.36], [9.52, 5.38, 0.87], [0.89, 14.14, 6.96], [13.61, 7.74, 6.5], [3.13, 13.57, 3.12], [4.77, 8.76, 9.1]], "Se": [[8.59, 2.32, 10.56], [2.15, 10.5, 8.9], [14.01, 8.53, 9.96], [12.59, 6.76, 4.27], [12.31, 3.27, 6.27], [4.42, 5.29, 14.08], [2.28, 6.66, 10.45], [8.88, 10.26, 7.42], [0.68, 5.01, 1.7], [3.28, 7.48, 2.57], [7.01, 7.33, 9.43], [12.06, 1.69, 10.96], [1.1, 4.71, 5.25], [12.17, 11.24, 9.33], [1.42, 7.04, 13.69], [8.93, 10.53, 3.74], [3.33, 12.51, 12.06], [8.44, 4.47, 7.5], [1.44, 14.26, 14.64], [10.91, 7.24, 7.88], [12.75, 14.52, 7.77], [5.27, 3.04, 5.7], [8.94, 13.52, 8.76], [10.42, 4.05, 3.18], [12.21, 13.44, 13.66], [0.04, 11.86, 5.99], [4.65, 8.72, 12.05], [2.87, 1.55, 2.94], [9.09, 7.56, 2.24], [0.26, 0.77, 4.87], [7.32, 1.65, 2.67], [11.94, 5.91, 0.2], [1.43, 8.17, 5.69], [14.09, 4.92, 8.52], [5.76, 0.14, 9.91]], "Te": [[7.84, 6.82, 13.24], [13.28, 1.56, 1.73], [9.78, 2.37, 13.99], [5.26, 9.05, 6.15], [12.51, 13.55, 1.5], [11.25, 10.31, 1.3], [3.73, 13.83, 5.84], [9.12, 10.55, 11.92], [5.1, 4.42, 10.27], [0.3, 13.94, 10.71], [6.78, 6.61, 2.76], [8.85, 1.28, 6.29], [1.03, 3.21, 11.84], [2.21, 10.5, 0.79], [1.04, 11.48, 3.24], [6.03, 3.46, 1.3], [2.69, 2.22, 8.08], [7.13, 11.5, 5.25], [7.0, 14.19, 12.11], [5.4, 10.98, 2.87], [12.97, 9.21, 14.11], [5.66, 13.17, 1.22], [8.94, 13.74, 4.65], [0.13, 11.19, 13.7], [4.82, 5.57, 5.93], [10.91, 5.46, 11.27], [8.38, 13.32, 0.37], [4.9, 1.58, 14.13], [12.32, 10.01, 5.28], [6.03, 11.31, 9.45]]}}, "density": {"method": "The volume that VASP's r²SCAN+rVV10 gave after the learned potential's quench.", "known_error": "It was about 4% under the measured density in 32 chalcogenide glasses and films.", "g_per_cm3": 5.49}, "thermal_conductivity": {"method": "Calculated by the harmonic theory of Allen and Feldman, in r²SCAN+rVV10 without spin, by our plane-wave PAW DFT code. That relaxed the cell's atoms again at its volume, to 0.003 eV/Å, and found its force constants by perturbation theory, at 300 eV and Γ. They were interpolated to 4×4×4 wavevectors, with the long-ranged forces of the Born charges. A mode's diffusivity sums its couplings to the others by the heat flux, and we gave that sum's delta function a Gaussian's standard deviation of 0.31 meV, which is four spacings of the lower half of the modes. The modes have Bose–Einstein statistics, and the structure is frozen at every temperature. Anharmonicity, the long free paths of sound waves, any electrons' heat and a film's interfaces are left out.", "known_error": "It usually reads low, and it failed its check on changes. For about 35 chalcogenide glasses and films at room temperature, it gave a median of about 0.75 of the measured value, and 0.6 to 1.15 for eight in ten. Most bulk selenides read about 0.7, as did Ge₂Sb₂Te₅, the best-measured film, while one laboratory's films and two Te-rich glasses mostly read high. It followed the changes among bulk Ge–Ga–Se glasses, but among like tellurides it did worse than assuming none. Other temperatures are unchecked, and many such glasses soften or crystallise below 600 K.", "at_300_k_w_per_m_k": 0.175, "along_x_y_and_z_at_300_k_w_per_m_k": [0.176, 0.175, 0.173], "by_temperature_w_per_m_k": {"100 K": 0.16, "150 K": 0.169, "200 K": 0.172, "250 K": 0.174, "300 K": 0.175, "400 K": 0.176, "500 K": 0.176, "600 K": 0.176}}, "run_times": ["r²SCAN+rVV10 relaxation, perturbation theory with a field and Allen–Feldman sums in our DFT code (97 atoms): 1,221 s on 16 vCPUs (AMD EPYC)."]}